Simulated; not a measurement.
{"film": "amorphous InGaZnO₄ of low density (5.24 g/cm³)", "defect": "a proton", "series": "Protons in whole cells of amorphous In–Ga–Zn oxides, from film to film", "method": "Plane-wave PAW DFT in our DFT code, at the one k-point (¼, ¼, ¼) and at the film's own fixed lattice. r²SCAN found the structures, with the middle of a smooth cutoff at 330 eV in the searches and then at 540 eV. HSE06, DD-PBE0 and HISS are single points at those structures, at 510 eV. DD-PBE0 has 1/ε∞ = 0.307 of exact exchange, by the film's calculated ε∞, and HISS is a double range-separated hybrid. An even number of electrons was relaxed without spin, and then tested for a lower magnetic state in r²SCAN, but not in the hybrids. \"HSE06, relaxed\" has each structure converged again in HSE06. The search alone was at the k-point (½, ½, ½). A site is named by the metals about its O in the perfect film. The proton was relaxed from three starts on every O, and from more on the lower ones, with no anneal of the film. The hydride was relaxed in holes throughout the cell, and again about the lowest. A minimum or a hop wasn't kept if its atoms that move over 0.5 Å are 20 or more, and form a chain across the cell, and so join their own images. A glass can relax for good when it's disturbed. So at low or limiting minima the defect was undone and the film relaxed, and any gain of over 0.05 eV was added back there, and at each minimum that is nearer to that film than to the first. That test can miss a gain, so a low site may still owe some of its depth to one. It can also find a gain that a form hadn't taken, which puts that form too high. At −1, H was also searched throughout the cell as a hydroxyl beside two electrons that metals trap, mostly by drawing two metals together as the O between them made way. That search was at (¼, ¼, ¼), and passed over any form whose undoing left the glass itself lower. Each such form has its own correction for images. It had no hops, so how fast it arises is unknown. Hops between those minima were then tried in rounds, the likeliest to carry the flow first, by nudged elastic bands or from guessed saddles, and each saddle was converged and relaxed down both sides. It gets the lesser of their gains, and lies no lower than either. A converged elastic band also joins its own ends, at its top, and a low one that failed to was run longer, with twice the images. A band can step over a narrow saddle or a gain, or pass through a minimum or a hop that spans the cell, and so may join its ends too low. The search paired only minima whose O lie within 3.5 Å in the perfect film, and tried at most two hops between two O. But the film can shift two O together, so a last stage also allowed pairs whose O lie further apart, and any hop that was guessed to be low. It tried those that were likely to lower the way across, in up to six rounds. The long-range barrier is the top of the lowest way that was found from a site to its own periodic image, over the cell's lowest site, without the zero-point energy. The diffusivity D is that of one defect in equilibrium on the whole periodic network, as the mean of three axes. The search aims at the lowest way in any direction, so D is often that of one channel, which repeats from cell to cell. Rates are from harmonic transition-state theory with quantum modes and no thermal expansion, times Skodje and Truhlar's tunnelling factor for a parabolic barrier. A prefactor is one saddle's rate divided by exp(−barrier/kT), so it includes the zero-point energy, which the barrier leaves out. Every method's rate has r²SCAN's prefactor, in which any other mode within 15 cm⁻¹ of zero counts as 15. The modes are the whole cell's, at the search's settings. A site's share of the time includes its vibrations' free energy, and a rate from the lowest site counts only for that site's share. Only the sites and saddles that matter most were converged at 540 eV, and have their own hybrids and modes. The rest keep the search's energies, moved as those moved on average, though a hybrid can reorder them by a few tenths of an eV. A linear fit of ours, of the hybrids' energies to interatomic distances, then picked any further minima of charge +1 that a hybrid might put under the lowest, and up to three of those were converged too. One was passed over if it lay in another relaxed film, or if its own or a neighbour's undoing showed a gain in r²SCAN, or by that fit one of over half its depth in a hybrid. No value is the fit's. It also picked saddles to converge, where their assumed heights made a hybrid's way across seem too low or too high. A step's free energy is never taken as lower than that of either end. Where unconverged minima more than halved D in that way, the weightiest were converged too. A missed hop would make D too low, and a missed deeper site too high. A real film also has rarer and deeper sites than one cell, and other defects that trap, so fewer defects should move more slowly there. A formation energy has the Fermi level at the same method's conduction edge, with the atoms at rest, counts O from ½O₂ and H from ½H₂, and has Kumagai and Oba's correction for a charge's images, as the mean over the cell's converged structures at that charge. The level is the Fermi level at which the lowest forms that were found at the two charges tie, wherever they lie in the cell. It's counted from that edge, so one in the gap is negative. D at the edge is for the Fermi level at the conduction edge, if the proton freely becomes the cell's lowest hydride or, where that was searched, its lowest hydroxyl beside two trapped electrons, which are assumed not to move. It counts H's own three modes in each. A hydride can in fact hop, which may raise it by several decades where the (+1/−1) level is in the gap, while a lower form at −1 would lower it. In, Ga and Zn count as bonded to O within 2.65, 2.35 and 2.5 Å, and to H within 2.45, 2.2 and 2.25. A bond to O is broken or made if it passes that by 0.15 Å on both sides.", "film's_making": "The film is modelled by 8 cubic, periodic and stoichiometric cells of 168 atoms, with no surface and no hydrogen of their own. A learned potential cooled each from a melt, at 10 K/ps from 1,900 to 700 K, in a swollen box that it then released, which left it less dense, with wider voids. r²SCAN relaxed the cells to zero pressure, though a cube keeps a shear stress of about 1 GPa, and aged them: it put a vacancy (neutral, and +2) or a proton at each O, or a hydride beside each metal atom, relaxed, undid that and relaxed again, and kept any form that was over 0.04 eV lower with no O–O or metal–metal bond. A wider search can still find lower ones. A sputtered or ALD film isn't made so, and its structure may differ.", "known_errors": "In six cells of different compositions, r²SCAN's search went on with more starts at every O and about 70% more hops, but within its limits on which minima it pairs. That moved the barrier by at most 0.04 eV (3%), and D at 300 °C by at most 0.4 of a decade. An anneal by a learned potential, of 32 ps at up to 900 K, then led to a deeper site in two, by 0.12 and 0.18 eV (9 and 15% of the barrier, and about a decade in D), or in all six, by up to 0.5, if changes that span the cell count. In 14 cells the lowest site and the two weightiest saddles were converged again in a cell eight times as large, in r²SCAN at the lower cutoff and with no new search. The heights of 27 saddles moved by 0.12 eV (root mean square; 9% of the mean barrier), and by up to 0.3, while 1 didn't converge. None of those cells was of lowered density. Some of a site's depth in a hybrid may be a gain of the film's that r²SCAN lacks. The remaining tests were of single hops in such films. At the full cutoff and with opposite finite differences, 12 hops' r²SCAN prefactors moved by 0.08 of a decade (root mean square; 20%), but the harmonic approximation itself wasn't tested. At the same structures, 31 r²SCAN barriers differed in VASP by 0.05 eV (root mean square; 6%). Against the RPA at the same structures, 36 barriers of defects with H were on average 12% lower in r²SCAN, and 7 to 8% in HSE06 and DD-PBE0, while HISS's scattered by 12%. For 24 of bare vacancies, the root mean square difference was 5% in HSE06 and DD-PBE0, 10% in r²SCAN and 14% in HISS.", "lab_check": "For H⁺ in crystalline In₂O₃, HSE06's diffusivity at 450 °C was 6 times the measured one, within our bar of 30 times, but its activation energy was 44% (0.21 eV) too high, which misses our bar of 25%. In amorphous InGaZnO₄, HSE06's diffusivity (a geometric mean of eight cells) was off from four measured ones by a factor of 12 (from the logarithms' root mean square), within the bar of 30, being about 12 times too low at 100 °C and 19 times too high at 400. Its activation energy was 54% (0.44 eV) over the slope through those four, which misses the bar of 25%, and the other methods' were 46 to 68% over. The search was widened after the first comparison, in which HSE06 had a factor of 14 and 61%. The four are from one study, by way of a later paper's figure, of films rich in H whose ratio we took to be 1:1:1, and don't lie on one line: deuterium's slope up to 200 °C is 0.89 eV, and H's from 300 °C is 1.29. In crystalline ZnO, where we set no bar as measured slopes disagree, HSE06's diffusivity at 300 °C was about 85 times two measured ones, which traps may lower. Models of films' anneals and transistors' drift that were built on like calculations have missed their tests against measurements.", "cell": {"name": "cell 7", "atoms": "In24 Ga24 Zn24 O96", "side_Å": 13.43, "film's_density_g/cm³": 5.24, "defects_per_cm³": "4e+20"}, "search": "432 relaxations and 361 tried hops (1 of them in the last stage) gave 337 minima and 306 saddles that were kept. Of those, 6 sites and 12 tops were converged at 540 eV and kept, which in r²SCAN at 300 °C have 99% of the defect's time and 89% of the resistance. The main ones are given.", "lowest_sites": [{"site": "O 103 (In2Ga)", "hydrogen": [{"nearest_O_Å": 0.978, "next_O_Å": 2.0, "between_those_O_Å": 2.98, "nearest_O's_metals": "In at 2.07 Å (6 O), In at 2.11 Å (6 O)", "Bader_charge_e": 0.61}], "film's_change": {"furthest_move": "Zn by 1.72 Å", "move_over_0.5_Å": "1 Zn, 2 Ga and 3 O", "bonds_broken": "1 In–O, 1 Ga–O and 2 Zn–O", "bonds_made": "2 In–O, 2 Ga–O and 2 Zn–O"}, "over_the_lowest_eV": {"r²SCAN": 0.0, "HSE06": 0.21, "DD-PBE0": 0.38, "HISS": 0.62, "HSE06, relaxed": 0.23}, "share_of_the_defect's_time_in_r²SCAN": {"100 °C": "98%", "400 °C": "79%"}}, {"site": "O 72 (In2Zn2)", "hydrogen": [{"nearest_O_Å": 0.989, "next_O_Å": 1.83, "between_those_O_Å": 2.81, "nearest_O's_metals": "In at 2.23 Å (6 O), In at 2.33 Å (5 O)", "Bader_charge_e": 0.61}], "film's_change": {"furthest_move": "Zn by 1.26 Å", "move_over_0.5_Å": "3 Zn and 1 O", "bonds_broken": "3 Zn–O", "bonds_made": "1 In–O and 1 Zn–O"}, "over_the_lowest_eV": {"r²SCAN": 0.05, "HSE06": 0.0, "DD-PBE0": 0.0, "HISS": 0.0, "HSE06, relaxed": 0.0}, "share_of_the_defect's_time_in_r²SCAN": {"100 °C": "0%", "400 °C": "0%"}}], "lowest_way_across_in_r²SCAN": {"steps": 20, "sites": "O 99 (In2Zn2), O 157 (InGaZn), O 110 (In3Zn), O 83 (In2Zn), O 144 (In2Zn), O 138 (InGaZn), O 131 (In2GaZn), O 155 (In2Zn2), O 99 (In2Zn2)"}, "limiting_steps": [{"step": "the proton turns on its O", "top": "a saddle", "sites": ["InZn2"], "H_moves_Å": 2.5, "film's_change": {"furthest_move": "O by 0.56 Å", "move_over_0.5_Å": "1 O"}, "hydrogen": [{"nearest_O_Å": 0.962, "next_O_Å": 2.72, "between_those_O_Å": 3.3, "nearest_O's_metals": "Zn at 1.98 Å (4 O), In at 2.10 Å (5 O)", "Bader_charge_e": 0.51}], "atoms_within_3.5_Å_of_the_moving_H_xyz": "H 0.00 0.00 0.00; O 0.43 0.45 -0.73; Zn -1.33 -0.18 1.83; Zn 1.05 2.18 0.02; In 1.45 -1.08 -1.75; O -2.60 0.56 0.59; O 1.65 -2.25 0.05; O -0.85 -2.02 1.84; O 1.53 1.80 1.80; Ga 0.18 -3.10 0.74; O -0.49 3.35 -0.14", "imaginary_wavenumber_cm⁻¹": 423, "over_the_lowest_site_eV": {"r²SCAN": 1.23, "HSE06": 1.22, "DD-PBE0": 1.21, "HISS": 1.22, "HSE06, relaxed": 1.22}, "prefactor_from_r²SCAN's_lowest_site_THz": {"100 °C": 0.81, "200 °C": 1.5, "300 °C": 2.1, "400 °C": 2.6}, "share_of_the_network's_resistance_in_r²SCAN": {"100 °C": "79%", "400 °C": "56%"}}, {"step": "the proton moves to another O", "top": "a saddle", "sites": ["InZn2", "In2Zn"], "H_moves_Å": 2.44, "film's_change": {"furthest_move": "Zn by 0.66 Å", "move_over_0.5_Å": "1 Zn", "bonds_broken": "1 Zn–O", "bonds_made": "2 Zn–O"}, "hydrogen": [{"nearest_O_Å": 1.238, "next_O_Å": 1.25, "between_those_O_Å": 2.39, "nearest_O's_metals": "In at 2.04 Å (4 O), In at 2.09 Å (5 O)", "Bader_charge_e": 0.6}], "atoms_within_3.5_Å_of_the_moving_H_xyz": "H 0.00 0.00 0.00; O 0.61 -0.17 -1.06; O -0.23 -0.39 1.16; In 0.88 -1.92 0.06; Zn 0.55 1.37 1.76; O -0.18 2.49 -1.63; In 2.07 0.64 -2.23; O 1.95 2.34 0.72; O -1.01 2.52 1.54; Ga -1.27 2.92 -0.22; O -0.42 -2.94 -1.19; Zn -1.37 -0.83 2.77; O -2.66 1.67 -0.58; In -1.62 1.27 -2.53", "imaginary_wavenumber_cm⁻¹": 1279, "over_the_lowest_site_eV": {"r²SCAN": 1.34, "HSE06": 1.43, "DD-PBE0": 1.54, "HISS": 1.73, "HSE06, relaxed": 1.43}, "prefactor_from_r²SCAN's_lowest_site_THz": {"100 °C": 440.0, "200 °C": 160.0, "300 °C": 96.0, "400 °C": 68.0}, "share_of_the_network's_resistance_in_r²SCAN": {"100 °C": "4%", "400 °C": "15%"}}, {"step": "the proton turns on its O", "top": "a saddle", "sites": ["In2GaZn"], "H_moves_Å": 2.88, "film's_change": {"furthest_move": "O by 0.94 Å", "move_over_0.5_Å": "3 O and 1 Zn", "bonds_made": "1 In–O, 1 Ga–O and 1 Zn–O"}, "hydrogen": [{"nearest_O_Å": 0.978, "next_O_Å": 1.78, "between_those_O_Å": 2.6, "nearest_O's_metals": "In at 2.15 Å (5 O), In at 2.24 Å (5 O), Ga at 2.25 Å (5 O)", "Bader_charge_e": 0.58}], "atoms_within_3.5_Å_of_the_moving_H_xyz": "H 0.00 0.00 0.00; O 0.13 0.81 0.54; O 0.38 -1.74 0.07; In 0.15 -0.85 2.05; In -0.21 1.91 -1.28; O -1.99 0.13 -1.31; Zn -1.57 -1.69 -0.75; O 1.44 -0.05 -2.18; Zn 2.13 -1.39 -0.89; Ga -0.85 2.33 1.87; O -0.77 0.72 3.13; O -1.20 3.11 0.15", "imaginary_wavenumber_cm⁻¹": 191, "over_the_lowest_site_eV": {"r²SCAN": 1.26, "HSE06": 1.35, "DD-PBE0": 1.42, "HISS": 1.6, "HSE06, relaxed": 1.36}, "prefactor_from_r²SCAN's_lowest_site_THz": {"100 °C": 0.75, "200 °C": 1.0, "300 °C": 1.2, "400 °C": 1.4}, "share_of_the_network's_resistance_in_r²SCAN": {"100 °C": "6%", "400 °C": "5%"}}, {"step": "the proton turns on its O", "top": "a saddle", "sites": ["In2Zn2"], "H_moves_Å": 1.74, "film's_change": {"furthest_move": "Zn by 0.79 Å", "move_over_0.5_Å": "1 Zn and 1 Ga", "bonds_broken": "1 Zn–O", "bonds_made": "1 Ga–O and 1 Zn–O"}, "hydrogen": [{"nearest_O_Å": 0.975, "next_O_Å": 1.97, "between_those_O_Å": 2.72, "nearest_O's_metals": "In at 2.12 Å (6 O), In at 2.19 Å (6 O), Zn at 2.37 Å (5 O)", "Bader_charge_e": 0.6}], "atoms_within_3.5_Å_of_the_moving_H_xyz": "H 0.00 0.00 0.00; O 0.28 -0.53 0.77; O -1.77 0.53 -0.67; Zn -1.27 1.24 1.15; O 1.07 1.44 -1.37; Zn 2.36 0.01 -0.85; In 0.13 -2.57 0.21; O 0.35 1.53 2.38; O 1.92 -1.92 -0.98; In 0.65 -0.67 2.92; In -2.43 -1.39 -1.36; O -0.69 -2.47 -1.79; O -2.05 -2.32 0.57; In 0.27 3.20 -0.48; O 3.28 0.51 0.78; O -2.49 0.46 2.38; Ga -2.30 1.44 -2.17", "imaginary_wavenumber_cm⁻¹": 242, "over_the_lowest_site_eV": {"r²SCAN": 1.31, "HSE06": 1.44, "DD-PBE0": 1.51, "HISS": 1.64, "HSE06, relaxed": 1.43}, "prefactor_from_r²SCAN's_lowest_site_THz": {"100 °C": 1.1, "200 °C": 1.5, "300 °C": 1.8, "400 °C": 2.0}, "share_of_the_network's_resistance_in_r²SCAN": {"100 °C": "2%", "400 °C": "4%"}, "sets_the_barrier_in": ["DD-PBE0", "HISS", "HSE06, relaxed"]}, {"step": "the film rearranges about the defect", "top": "a saddle", "sites": ["In2Zn2"], "H_moves_Å": 0.08, "film's_change": {"furthest_move": "Zn by 1.42 Å", "move_over_0.5_Å": "1 Zn and 1 O", "bonds_broken": "2 Zn–O", "bonds_made": "2 Zn–O"}, "hydrogen": [{"nearest_O_Å": 1.002, "next_O_Å": 1.59, "between_those_O_Å": 2.59, "nearest_O's_metals": "Zn at 2.10 Å (4 O), In at 2.20 Å (6 O), In at 2.21 Å (6 O), Zn at 2.46 Å (5 O)", "Bader_charge_e": 0.62}], "atoms_within_3.5_Å_of_the_moving_H_xyz": "H 0.00 0.00 0.00; O 0.74 -0.31 0.60; O -1.19 0.70 -0.80; Zn -0.76 1.58 1.07; Zn 2.40 0.09 -0.63; In 0.63 -2.45 0.07; O -1.52 -2.09 0.41; In -1.92 -1.24 -1.53; O 1.80 1.72 -1.60; O 0.84 1.73 2.26; In 1.07 -0.50 2.78; O -1.97 0.65 2.20; O -0.20 -2.34 -1.95; O 2.36 -1.78 -1.06; Ga -1.73 1.61 -2.31; In -2.26 -1.40 2.19", "imaginary_wavenumber_cm⁻¹": 63, "over_the_lowest_site_eV": {"r²SCAN": 1.29, "HSE06": 1.42, "DD-PBE0": 1.52, "HISS": 1.72, "HSE06, relaxed": 1.44}, "prefactor_from_r²SCAN's_lowest_site_THz": {"100 °C": 0.21, "200 °C": 0.26, "300 °C": 0.28, "400 °C": 0.3}, "share_of_the_network's_resistance_in_r²SCAN": {"100 °C": "1%", "400 °C": "1%"}, "sets_the_barrier_in": ["r²SCAN", "HSE06"]}], "long-range_barrier_eV": {"r²SCAN": 1.29, "HSE06": 1.42, "DD-PBE0": 1.51, "HISS": 1.64, "HSE06, relaxed": 1.43}, "its_range_across_methods": {"eV": 0.35, "percent_of_their_mean": 24}, "that_barrier_plus_the_lowest_site's_formation_energy_eV": {"r²SCAN": 0.09, "HSE06": 0.34, "DD-PBE0": 0.86, "HISS": 0.68, "HSE06, relaxed": 0.39}, "level_(+1/−1)_between_the_lowest_forms,_with_H⁻_alone_at_−1,_from_the_conduction_edge_eV": {"r²SCAN": 0.92, "HSE06": 0.72, "DD-PBE0": 0.22, "HISS": 0.43, "HSE06, relaxed": 0.58}, "that_level_with_the_lower_of_H⁻_and_a_hydroxyl_beside_two_trapped_electrons_eV": {"r²SCAN": 0.14, "HSE06": -0.12, "DD-PBE0": -0.6, "HISS": -0.38, "HSE06, relaxed": -0.22}, "methods_agree_on_that_one's_sign": false, "diffusivity": {"100 °C": {"log10_of_D_in_cm²/s": {"r²SCAN": -18.9, "HSE06": -17.0, "DD-PBE0": -18.0, "HISS": -20.5, "HSE06, relaxed": -17.1}, "range_in_decades": 3.5, "log10_of_D_at_the_edge": {"r²SCAN": -18.9, "HSE06": -20.1, "DD-PBE0": -34.1, "HISS": -30.8, "HSE06, relaxed": -22.9}, "proton's_over_deuteron's_in_r²SCAN": 1.8}, "200 °C": {"log10_of_D_in_cm²/s": {"HSE06": -13.8, "DD-PBE0": -14.4, "HISS": -16.3, "HSE06, relaxed": -13.8}, "range_in_decades": 2.5, "log10_of_D_at_the_edge": {"HSE06": -16.0, "DD-PBE0": -27.0, "HISS": -24.4, "HSE06, relaxed": -18.2}, "proton's_over_deuteron's_in_r²SCAN": 1.7}, "300 °C": {"log10_of_D_in_cm²/s": {"r²SCAN": -12.8, "HSE06": -11.8, "DD-PBE0": -12.0, "HISS": -13.5, "HSE06, relaxed": -11.8}, "range_in_decades": 1.7, "log10_of_D_at_the_edge": {"r²SCAN": -12.8}, "proton's_over_deuteron's_in_r²SCAN": 1.6}, "400 °C": {"log10_of_D_in_cm²/s": {"r²SCAN": -11.1, "HSE06": -10.3, "DD-PBE0": -10.4, "HISS": -11.5, "HSE06, relaxed": -10.3}, "range_in_decades": 1.2, "log10_of_D_at_the_edge": {"r²SCAN": -11.1, "HSE06": -11.3, "DD-PBE0": -19.0, "HISS": -17.2, "HSE06, relaxed": -12.9}, "proton's_over_deuteron's_in_r²SCAN": 1.6}}, "Arrhenius_fit_of_D": {"activation_energy_eV": {"r²SCAN": 1.29, "HSE06": 1.11, "DD-PBE0": 1.27, "HISS": 1.5, "HSE06, relaxed": 1.12}, "log10_of_D0_in_cm²/s": {"r²SCAN": -1.4, "HSE06": -2.0, "DD-PBE0": -0.9, "HISS": -0.3, "HSE06, relaxed": -2.0}}, "notes": ["The defect was undone at 47 minima of charge +1, and the film gained under 0.05 eV at each."], "run_times": ["rough r²SCAN relaxations of a search, in our DFT code (168 atoms): 45 s on 8 vCPUs (AMD EPYC).", "rough r²SCAN searches for saddles, from guesses or nudged elastic bands, with their descents, in our DFT code, 119 runs (169 atoms): 20 to 193 s each on one H200.", "rough r²SCAN relaxations of a search, in our DFT code, 52 runs (168 atoms): 8 to 21 s each on one H200.", "rough r²SCAN searches for saddles, from guesses or nudged elastic bands, with their descents, in our DFT code (169 atoms): 59 s on one H100.", "rough r²SCAN searches for saddles, from guesses or nudged elastic bands, with their descents, in our DFT code (169 atoms): 317 s on 8 vCPUs (AMD EPYC).", "r²SCAN relaxation and single point, in our DFT code, 6 runs (169 atoms): 13 to 19 s each on one H200.", "single points in HSE06, DD-PBE0, HISS, with the search for lower states, in our DFT code, 17 runs (169 atoms): 39 to 73 s each on one H200.", "HSE06 relaxation and single point, in our DFT code, 6 runs (169 atoms): 22 to 27 s each on one H200.", "the whole cell's rough r²SCAN force constants, by finite differences, in our DFT code, 17 runs (169 atoms): 123 to 276 s each on one H200.", "r²SCAN saddle search and single point, in our DFT code, 11 runs (169 atoms): 14 to 20 s each on one H200.", "HSE06 saddle search and single point, in our DFT code, 11 runs (169 atoms): 30 to 41 s each on one H200.", "the molecule H₂ in each method, in our DFT code (2 atoms): 47 s on one H200.", "r²SCAN saddle search and single point, in our DFT code (169 atoms): 250 s on 8 vCPUs (AMD EPYC).", "single points in HSE06, DD-PBE0, HISS, with the search for lower states, in our DFT code (169 atoms): 64 s on one H100.", "HSE06 saddle search and single point, in our DFT code (169 atoms): 35 s on one H100.", "the whole cell's rough r²SCAN force constants, by finite differences, in our DFT code (169 atoms): 155 s on one H100."]}